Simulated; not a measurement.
{"step": "CH2CH* → CH2* + CH*", "face": "Ni₂Al₃(10-11)", "about": "Part of a network of reactions for the thermal atomic layer deposition of Ni2Al3 on itself. The slab was cut from the crystal at rev-vdW-DF2's lattice (a = 4.023, c = 4.895 Å), and is 8.5 Å thick, with its lowest 56% of atoms held and Al outermost. In rev-vdW-DF2 it had the lowest surface energy of 27 endings of 9 low-index faces that aren't polar, each in its smallest cell, at chemical potentials midway between those of the film's equilibria with its two neighbouring solids. In rev-vdW-DF2's tests of this slab with Cl, CO and an adatom, a finer k-mesh than the energies' moved an energy of adsorption by up to 0.01 eV (0.9%), a wider cell (where the site was the same) by 0.01 eV (0.9%), and more held layers by 0.04 eV (2.9%), where the percentages are of those energies' mean size.", "method": "Plane-wave PAW DFT in our DFT code. rev-vdW-DF2 made the structures and vibrations, from starts that learned potentials proposed, and r²SCAN+rVV10, optB88-vdW and RPBE are single points on those structures. optB88-vdW is close kin to rev-vdW-DF2, so their agreement shows little, and RPBE has no dispersion, so it binds large fragments too weakly. A star marks what is adsorbed. Each fragment is alone in its cell on a clean face, where a film that grows is crowded and rough. Energies are electronic, with no zero-point energy unless they say so. The slab is Al60Ni30, with its lowest 50 atoms held, in a cell of 1.21 nm² by 25 Å, with a dipole correction. Its k-mesh is 2×2 shifted for structures and 3×3 for energies, which are extrapolated from a Gaussian smearing of 0.2 eV. Each energy had a search for lower electronic states. rev-vdW-DF2's also tested for a magnet, and the other methods have spin only where it found one. Wavenumbers are with the slab held still, so by the reduced mass the stretch of a bond to one of its atoms is too low, by up to about half where that atom is much the lighter. Reactants and products are each at their lowest found, and apart, from runs that aren't among those timed here. Atoms count as bonded within 1.22 times the sum of their covalent radii plus 0.1 Å, and hollows of different stacking aren't told apart.", "search": "The learned potential PET-MAD began 18 scans and 40 guesses with the bonds half made, and refined the lowest, which it also tried at 24 other places. Another learned potential climbed from 32 copies of the lowest tops. DFT tried 3 of the lowest paths, and a lower one may exist. Moves between sites and conformers are taken to be faster than the step. One calculator jumped between all these structures, which is the likely cause of any warning on its trajectory's energy.", "known_errors": ["Against 15 barriers of small molecules on Ru, Rh, Ir and NiAl, derived from measurements (three are those of functionals that match molecular beams, one of them RPBE), the mean absolute error was 0.41 eV (46% of the mean size) in rev-vdW-DF2, 0.50 (55%) in r²SCAN+rVV10, 0.35 (39%) in optB88-vdW and 0.16 (18%) in RPBE. On average rev-vdW-DF2 put the 7 from the gas 0.56 eV (77%) too low, the 5 splittings on the surface 0.29 eV (31%) too low and the 3 recombinations 0.28 eV (22%) too high. In rev-vdW-DF2, 29 differences between them of over 0.2 eV (0.87 on average) were 58% off, and 86% had the right sign. So rev-vdW-DF2 missed our pass mark (0.2 eV and 25%, with differences under 50% off and 85% right in sign). RPBE met it. Trends between faces are barely tested. No measured case had a halogen, a precursor or a large ligand, or was on Mo or a silicide.", "A random 162 steps were searched again on PET-MAD alone, about three times as hard and from another seed. In rev-vdW-DF2 its top was over 0.1 eV lower (about 14% of a typical barrier) in 24, and that much higher in 11. Only 10 of the lower ones were converged saddles that lead to the products, and those were at most 0.5 eV lower.", "As a test of the program alone, VASP made r²SCAN+rVV10 single points on the same structures for 1099 steps of smaller fragments without spin. Its barriers differed from our DFT code's by a mean 0.004 eV (0.6% of their mean size), and by at most 0.03."], "outcome": "The top is a saddle that was converged on DFT's forces, with a negative curvature along its mode. DFT relaxations from its two sides gave the structures before and after it. Those could stop at 0.05 eV/Å, so either may be a shelf and no true minimum.", "top_above_the_reactants_eV": {"rev-vdW-DF2": 1.16, "r²SCAN+rVV10": 1.07, "optB88-vdW": 1.09, "RPBE": 1.07, "range": "0.09 eV, 8% of their mean size (0.09 eV without RPBE)"}, "reaction_energy_eV": {"rev-vdW-DF2": -1.19, "r²SCAN+rVV10": -1.31, "optB88-vdW": -1.26, "RPBE": -1.32, "range": "0.13 eV, 10% of their mean size (0.12 eV without RPBE)", "signs": "agree"}, "rates": {"about": "By transition-state theory, at kT/h over the highest in free energy of the top and the two sides, with no tunnelling, diffusion or count of equivalent paths. Where two fragments meet, a constant is per site, and is to be multiplied by both coverages. The adsorbate's atoms vibrate harmonically on a rigid slab, with imaginary modes and those under 50 cm⁻¹ raised to that, which understates the entropy of what is loosely bound.", "°C": [200, 300, 400], "forward": {"rev-vdW-DF2_zero_point_change_to_the_top_eV": -0.09, "rev-vdW-DF2_prefactor_over_the_top_at_300_°C_per_s": "3.8e+13", "log10_rate_constant_per_s": {"rev-vdW-DF2": [2.1, 4.2, 5.7], "r²SCAN+rVV10": [3.0, 4.9, 6.3], "optB88-vdW": [2.9, 4.8, 6.2], "RPBE": [3.0, 5.0, 6.3], "range": [0.9, 0.8, 0.6], "range_without_RPBE": [0.9, 0.7, 0.6]}}, "backward": {"rev-vdW-DF2_zero_point_change_to_the_top_eV": -0.05, "rev-vdW-DF2_prefactor_over_the_top_at_300_°C_per_s": "3.2e+13", "log10_rate_constant_per_s": {"rev-vdW-DF2": [-11.0, -6.7, -3.6], "r²SCAN+rVV10": [-11.4, -7.0, -3.9], "optB88-vdW": [-11.0, -6.7, -3.6], "RPBE": [-11.5, -7.0, -3.9], "range": [0.5, 0.3, 0.3], "range_without_RPBE": [0.4, 0.3, 0.3]}}}, "in_rev-vdW-DF2": {"apart": {"CH2CH*": "C to 2 Al (×2)", "CH2*": "C to 2 Al", "CH*": "C to 4 Al"}, "along_the_path": {"before": {"eV_against_the_top_on_the_structures_mesh": -1.12, "parting_C1–C3_Å": 1.56, "bonded": "C to 3 Al; C to 1 Al"}, "top": {"eV_against_the_top_on_the_structures_mesh": 0.0, "parting_C1–C3_Å": 2.4, "bonded": "C to 4 Al; C to 1 Al"}, "after": {"eV_against_the_top_on_the_structures_mesh": -2.14, "parting_C1–C3_Å": 3.43, "bonded": "C to 4 Al; C to 2 Al"}}, "at_the_top": {"bonds_to_the_slab_Å": {"C1–Al(s)": [2.08, 2.08, 2.1, 2.26], "C3–Al(s)": [1.93]}, "own_bonds_Å": {"C1–H2": 1.1, "C3–H4": 1.1, "C3–H5": 1.1}, "bader_charge_e": -2.69, "bader_charges_e": {"C1": -2.04, "H2": 0.04, "C3": -0.71, "H4": 0.01, "H5": 0.01}, "work_function_eV": {"clean": 3.87, "with_it": 3.85}, "moment_of_the_cell_μB": 0.5, "largest_move_of_a_slab_atom_Å": 0.42, "wavenumbers_cm-1": "317i 58 311 378 405 460 536 569 679 756 783 1327 2946 2967 3053", "structure_Å": "C1 0.00 0.00 0.97; H2 -0.13 -0.19 2.05; C3 1.14 1.76 2.15; H4 1.86 1.15 2.71; H5 0.34 2.14 2.80; Al(s) 1.62 -0.88 0.00; Al(s) -1.54 1.01 0.00; Al(s) 1.09 1.83 0.22; Al(s) -0.95 -1.60 0.01"}}, "run_times": ["a search for a fragment's poses with the learned potential PET-MAD (95 atoms): 184 s on 16 vCPUs (AMD EPYC).", "a search for a step's saddles with the learned potential PET-MAD (95 atoms): 1,074 s on 16 vCPUs (AMD EPYC).", "rev-vdW-DF2 search for a saddle and its ends in our DFT code, with the learned potential PET-MAD choosing the steps (95 atoms): 1,271 s on 16 vCPUs (Intel Xeon).", "rev-vdW-DF2 relaxation of a slab in our DFT code (90 atoms): 31 s on 16 vCPUs (AMD EPYC).", "rev-vdW-DF2 single point on a slab in our DFT code, with a search for lower electronic states, 3 runs (90 to 95 atoms): 43 to 1,189 s each on 16 vCPUs (Intel Xeon).", "r²SCAN+rVV10 single point on a slab in our DFT code, with a search for lower electronic states, 2 runs (90 to 95 atoms): 135 to 1,067 s each on 16 vCPUs (AMD EPYC, Intel Xeon).", "optB88-vdW single point on a slab in our DFT code, with a search for lower electronic states, 2 runs (90 to 95 atoms): 32 to 539 s each on 16 vCPUs (AMD EPYC, Intel Xeon).", "RPBE single point on a slab in our DFT code, with a search for lower electronic states, 2 runs (90 to 95 atoms): 42 to 343 s each on 16 vCPUs (AMD EPYC, Intel Xeon).", "searches for saddles and their ends with a learned potential, and not DFT (95 atoms): 21 s on one shared H100.", "rev-vdW-DF2 force constants of an adsorbate by finite differences in our DFT code (95 atoms): 449 s on 16 vCPUs (AMD EPYC)."]}